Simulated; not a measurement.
{"material": "NbB₂ on O-terminated diamond(110)", "family": "contacts to diamond", "design": {"semiconductor": "diamond", "face": "(110)", "contact": "NbB2", "termination": "O"}, "name": "NbB₂ on O-terminated diamond(110)", "semiconductor": "diamond", "semiconductor_face": "(110)", "contact": "NbB2", "contact_structure": "AlB₂ type", "contact_space_group": "P6/mmm", "spin": "none, so any magnetic order is left out", "terminating_element": "O", "segregated_element": null, "method": "Periodic cells of alternating semiconductor and contact, each with two interfaces and its own orientation of the contact, which takes the strain. The learned potential PET-MAD chose each cell's endings and arrangement. Our DFT code then relaxed all but the semiconductor's middle in r²SCAN (PAW, 480 eV). A barrier joins r²SCAN's Fermi level to the bulk's HSE06 band edges through the electrostatic potential in that middle, with spin–orbit coupling in the valence edge. It and the interface energy are means of the cell's two interfaces. The interface energy is against the bulk semiconductor and the strained contact, whose strain energy is the learned potential's, at the chemical potentials given, which are in the middle of any range that is left free, and against the pure element for any added atoms. That with no reservoir has each cell at the potentials that favour it least, of those that the two crystals allow. A relaxation has settled once its forces are under 0.12 eV/Å and the next step promises under 0.03 eV, or once they are under 0.35 eV/Å and two steps have gained under 0.03 eV.", "check_against_measurements": {"summary": "This method failed its comparison with measurements on such contacts. Against published hole barriers of 38 contacts on bare or terminated diamond, it was 0.62 eV off (root mean square), and 0.31 eV too high on average. The difference between two contacts or terminations was 0.66 eV off, which ties with the 0.67 eV of predicting none. Compounds and interface energies are unchecked. That comparison came before terminated faces were made to keep their order, and a rerun of most of those cases was no better. The calculated gap is 5.30 eV, against a measured 5.47 (as quoted by Baumann and Nemanich, Journal of Applied Physics 83, 2072, 1998). So these values are this method's, and aren't known to be a real contact's.", "properties": {}}, "notes": ["with one cell, the barrier is that of the arrangement found, and another search could give a different one", "the interface energy includes the added atoms' binding, against their own gas or crystal, so it can be negative", "every interface is clean and at 0 K; the search lets the outer 3 to 4 Å of each crystal mix, which for a reactive metal can take up most or all of the contact, as that may be only 11 Å thick", "the search is short and can miss the lowest arrangement, and the barriers have no image lowering or band bending", "the k-mesh is shifted to leave out the zone's centre, so states at a band's very edge aren't sampled; a negative barrier means that the Fermi level lies in the band, and its size is rough", "VASP supplied the band edges' small steps from the k-mesh to the true extrema, and the spin–orbit shift", "each face has one terminating atom for each of its outer atoms, and the search favoured arrangements that keep that layer on it under the contact"], "electron_barrier_eV": 3.39, "hole_barrier_eV": 1.91, "hse06_band_gap_eV": 5.3, "interface_energy_J_per_m2": -1.59, "interface_energy_with_no_reservoir_J_per_m2": -0.42, "values_are": "means over the cells", "cells_without_a_result": 0, "barrier_standard_error_eV": 0.52, "barrier_standard_error_is": "from the 0.52 eV by which such a contact's cells usually scatter", "chemical_potentials_against_the_elements_eV": {"C": 0.0, "Nb": -1.13, "B": -0.57}, "cells": [{"contact_face": "(0001)", "contact_strains_percent": [-1.6, -6.3], "area_angstrom2": 53.8, "formula": "C192B56Nb35O24", "electron_barrier_eV": 3.39, "hole_barrier_eV": 1.91, "interface_energy_J_per_m2": -1.59, "k_mesh": [6, 4, 1], "largest_force_eV_per_angstrom": 0.133, "relaxation_settled": true, "thickest_mixed_layer_angstrom": 0.0, "contact_atoms": 91, "contact_atoms_over_3.6_angstrom_from_the_semiconductors": 77, "structure_from_the_learned_potential": {"lattice_angstrom": [[-5.035, 0.0, 0.0], [-2.518, -10.682, 0.0], [-0.002, -2.14, 38.512]], "species": ["B", "B", "B", "B", "B", "B", "B", "B", "B", "B", "B", "B", "B", "B", "Nb", "Nb", "Nb", "Nb", "Nb", "Nb", "Nb", "O", "O", "O", "O", "O", "O", "O", "O", "O", "O", "O", "O", "C", "C", "C", "C", "C", "C", "C", "C", "C", "C", "C", "C", "C", "C", "C", "C", "C", "C", "C", "C", "C", "C", "C", "C", "C", "C", "C", "C", "C", "C", "C", "C", "C", "C", "C", "C", "C", "C", "C", "C", "C", "C", "C", "C", "C", "C", "C", "C", "C", "C", "C", "C", "C", "C", "C", "C", "C", "C", "C", "C", "C", "C", "C", "C", "C", "C", "C", "C", "C", "C", "C", "C", "C", "C", "C", "C", "C", "C", "C", "C", "C", "C", "C", "C", "C", "C", "C", "C", "C", "C", "C", "C", "C", "C", "C", "C", "C", "C", "C", "C", "C", "C", "C", "C", "C", "C", "C", "C", "C", "C", "C", "C", "C", "C", "C", "C", "C", "C", "C", "C", "C", "C", "C", "C", "C", "C", "C", "C", "C", "C", "C", "C", "C", "C", "C", "C", "C", "C", "C", "C", "C", "C", "C", "C", "C", "C", "C", "C", "C", "C", "C", "C", "C", "C", "C", "C", "C", "C", "C", "C", "C", "C", "C", "C", "C", "C", "C", "C", "C", "C", "C", "C", "C", "C", "C", "C", "C", "C", "C", "C", "C", "C", "C", "C", "C", "C", "C", "C", "C", "C", "C", "C", "O", "O", "O", "O", "O", "O", "O", "O", "O", "O", "O", "O", "Nb", "Nb", "Nb", "Nb", "Nb", "Nb", "Nb", "B", "B", "B", "B", "B", "B", "B", "B", "B", "B", "B", "B", "B", "B", "Nb", "Nb", "Nb", "Nb", "Nb", "Nb", "Nb", "B", "B", "B", "B", "B", "B", "B", "B", "B", "B", "B", "B", "B", "B", "Nb", "Nb", "Nb", "Nb", "Nb", "Nb", "Nb", "B", "B", "B", "B", "B", "B", "B", "B", "B", "B", "B", "B", "B", "B", "Nb", "Nb", "Nb", "Nb", "Nb", "Nb", "Nb"], "cartesian_positions_angstrom": [[-1.687, -5.483, -14.075], [-3.349, -5.483, -14.074], [-5.893, -3.952, -14.027], [-4.179, -3.952, -14.026], [-5.892, -7.0, -14.009], [-4.179, -7.0, -14.008], [-3.358, -2.443, -13.982], [-1.679, -2.444, -13.981], [-3.361, -8.525, -13.954], [-6.71, -8.525, -13.953], [-0.848, -0.906, -13.939], [-4.187, -0.906, -13.937], [-5.882, -10.061, -13.916], [-4.19, -10.062, -13.915], [-5.036, -5.417, -12.403], [-2.515, -4.103, -12.28], [-5.035, -2.482, -12.242], [-2.515, -6.919, -12.253], [-5.034, -8.414, -12.217], [-2.518, -10.046, -12.169], [-2.516, -1.008, -12.17], [-3.647, -5.549, -11.007], [-1.385, -5.543, -10.999], [-3.763, -9.088, -10.851], [-6.307, -9.085, -10.852], [-1.279, -1.966, -10.814], [-3.757, -1.96, -10.815], [-5.034, -3.842, -10.71], [-5.033, -7.234, -10.493], [-5.037, -0.135, -10.416], [-2.518, -0.102, -10.414], [-2.516, -3.629, -10.39], [-2.516, -7.248, -10.352], [-5.029, -4.458, -9.494], [-1.268, -5.301, -9.489], [-3.756, -5.302, -9.494], [-6.289, -8.84, -9.434], [-3.774, -8.844, -9.431], [-3.768, -1.707, -9.42], [-1.262, -1.701, -9.42], [-5.031, -7.981, -9.375], [-2.514, -4.454, -9.366], [-5.031, -0.869, -9.328], [-2.517, -0.861, -9.326], [-2.514, -8.019, -9.311], [-5.035, -3.561, -8.223], [-3.776, -2.691, -8.223], [-3.776, -6.248, -8.221], [-1.257, -2.687, -8.22], [-6.296, -6.248, -8.22], [-3.782, -9.802, -8.19], [-6.288, -9.8, -8.197], [-5.038, -7.107, -8.167], [-2.516, -3.563, -8.152], [-5.035, -10.673, -8.124], [-2.516, -10.662, -8.129], [-2.516, -7.12, -8.124], [-5.033, -4.45, -6.948], [-3.775, -5.335, -6.947], [-1.256, -5.335, -6.945], [-1.256, -1.78, -6.928], [-3.78, -1.783, -6.932], [-6.294, -8.885, -6.932], [-3.773, -8.886, -6.924], [-2.516, -4.45, -6.923], [-2.519, -0.895, -6.9], [-5.034, -7.996, -6.916], [-5.036, -0.887, -6.906], [-2.516, -7.997, -6.889], [-5.035, -3.554, -5.676], [-3.778, -6.227, -5.673], [-1.257, -2.67, -5.668], [-6.294, -9.788, -5.672], [-3.772, -2.677, -5.673], [-6.288, -6.231, -5.673], [-5.032, -7.116, -5.659], [-2.511, -3.57, -5.664], [-3.779, -9.788, -5.664], [-5.037, 0.003, -5.654], [-2.519, -0.0, -5.649], [-2.516, -7.109, -5.653], [-5.038, -4.446, -4.415], [-3.779, -5.338, -4.409], [-2.518, -4.444, -4.397], [-1.259, -5.341, -4.41], [-3.776, -1.775, -4.407], [-1.26, -1.777, -4.402], [-5.033, -8.012, -4.404], [-6.295, -8.898, -4.406], [-3.775, -8.899, -4.402], [-5.039, -0.888, -4.403], [-2.52, -8.006, -4.401], [-2.515, -0.888, -4.399], [0.0, 0.0, -3.147], [-1.259, -2.67, -3.147], [-2.518, -7.121, -3.147], [-3.777, -9.792, -3.147], [-2.518, 0.0, -3.147], [-3.777, -2.67, -3.147], [-5.036, -7.121, -3.147], [-6.294, -9.792, -3.147], [-5.036, -3.561, -3.147], [-6.294, -6.231, -3.147], [-2.518, -3.561, -3.147], [-3.777, -6.231, -3.147], [-6.294, -8.902, -1.888], [-5.036, -0.89, -1.888], [-1.259, -5.341, -1.888], [-2.518, -8.011, -1.888], [-3.777, -8.902, -1.888], [-2.518, -0.89, -1.888], [-3.777, -5.341, -1.888], [-5.036, -8.011, -1.888], [-3.777, -1.78, -1.888], [-5.036, -4.451, -1.888], [-1.259, -1.78, -1.888], [-2.518, -4.451, -1.888], [-5.036, -7.121, -0.629], [-6.294, -9.792, -0.629], [-5.036, -3.561, -0.629], [-6.294, -6.231, -0.629], [-2.518, -7.121, -0.629], [-3.777, -9.792, -0.629], [-2.518, -3.561, -0.629], [-3.777, -6.231, -0.629], [-2.518, 0.0, -0.629], [-3.777, -2.67, -0.629], [0.0, 0.0, -0.629], [-1.259, -2.67, -0.629], [-3.777, -5.341, 0.629], [-5.036, -8.011, 0.629], [-3.777, -1.78, 0.629], [-5.036, -4.451, 0.629], [-6.294, -5.341, 0.629], [-2.518, -8.011, 0.629], [-1.259, -1.78, 0.629], [-2.518, -4.451, 0.629], [-3.777, -8.902, 0.629], [-2.518, -0.89, 0.629], [-6.294, -8.902, 0.629], [-5.036, -0.89, 0.629], [-2.518, -3.561, 1.888], [-3.777, -6.231, 1.888], [-2.518, 0.0, 1.888], [-3.777, -2.67, 1.888], [-5.036, -3.561, 1.888], [-6.294, -6.231, 1.888], [0.0, 0.0, 1.888], [-1.259, -2.67, 1.888], [-2.518, -7.121, 1.888], [-3.777, -9.792, 1.888], [-5.036, -7.121, 1.888], [-6.294, -9.792, 1.888], [-1.259, -1.78, 3.147], [-2.518, -4.451, 3.147], [-3.777, -8.902, 3.147], [-2.518, -0.89, 3.147], [-3.777, -1.78, 3.147], [-5.036, -4.451, 3.147], [-6.294, -8.902, 3.147], [-5.036, -0.89, 3.147], [-1.259, -5.341, 3.147], [-2.518, -8.011, 3.147], [-3.777, -5.341, 3.147], [-5.036, -8.011, 3.147], [-5.034, -3.57, 4.402], [-5.037, -10.672, 4.395], [-2.523, -10.679, 4.4], [-5.034, -7.122, 4.405], [-3.779, -2.674, 4.402], [-2.517, -3.563, 4.399], [-1.254, -2.672, 4.404], [-3.774, -6.235, 4.407], [-6.294, -6.233, 4.406], [-3.778, -9.784, 4.412], [-6.3, -9.785, 4.414], [-2.514, -7.124, 4.416], [-2.521, -0.881, 5.646], [-5.034, -4.456, 5.658], [-5.036, -0.891, 5.652], [-5.038, -8.007, 5.663], [-2.52, -4.451, 5.661], [-3.772, -1.778, 5.661], [-1.264, -1.772, 5.662], [-3.774, -5.339, 5.67], [-1.262, -5.342, 5.671], [-2.521, -8.012, 5.687], [-3.779, -8.894, 5.681], [-6.294, -8.893, 5.68], [-5.042, -3.564, 6.893], [-2.518, 0.0, 6.9], [0.001, -0.0, 6.901], [-5.033, -7.126, 6.918], [-2.524, -3.564, 6.91], [-1.265, -2.675, 6.921], [-3.78, -2.674, 6.924], [-3.775, -9.791, 6.935], [-3.778, -6.242, 6.939], [-6.295, -9.794, 6.932], [-2.518, -7.114, 6.952], [-6.29, -6.238, 6.949], [-5.036, -4.455, 8.118], [-2.523, -0.896, 8.124], [-5.042, -0.898, 8.129], [-5.036, -8.01, 8.148], [-2.52, -4.46, 8.156], [-1.27, -1.764, 8.188], [-3.778, -1.763, 8.192], [-3.778, -5.324, 8.213], [-6.296, -5.319, 8.219], [-2.518, -8.004, 8.222], [-3.774, -8.874, 8.222], [-6.297, -8.878, 8.219], [-5.037, -3.549, 9.304], [-2.522, -0.033, 9.333], [-5.043, -0.018, 9.328], [-5.034, -7.126, 9.364], [-2.516, -3.581, 9.364], [-3.788, -9.864, 9.418], [-6.295, -9.87, 9.414], [-1.259, -2.722, 9.423], [-3.776, -2.726, 9.428], [-3.799, -6.272, 9.48], [-6.276, -6.278, 9.479], [-2.521, -7.108, 9.492], [-5.041, -4.333, 10.347], [-5.037, -7.951, 10.392], [-2.529, -0.804, 10.414], [-5.035, -0.754, 10.415], [-2.519, -4.337, 10.478], [-2.524, -7.733, 10.702], [-3.802, -9.602, 10.814], [-6.283, -9.612, 10.812], [-1.239, -2.492, 10.847], [-3.797, -2.485, 10.849], [-3.906, -6.032, 10.998], [-6.169, -6.03, 10.999], [-5.04, -10.572, 12.163], [-5.038, -1.524, 12.166], [-2.52, -3.17, 12.208], [-5.036, -4.655, 12.245], [-2.522, -9.091, 12.241], [-5.04, -7.481, 12.276], [-2.521, -6.157, 12.4], [-1.675, -1.515, 13.908], [-3.367, -1.515, 13.91], [-6.709, -10.669, 13.934], [-3.37, -10.669, 13.934], [-4.195, -3.051, 13.947], [-0.846, -3.051, 13.948], [-4.2, -9.132, 13.974], [-5.879, -9.132, 13.975], [-1.664, -4.575, 14.004], [-3.376, -4.575, 14.005], [-3.378, -7.623, 14.022], [-6.7, -7.623, 14.022], [-5.869, -6.092, 14.068], [-4.208, -6.092, 14.068], [-5.038, -4.552, 15.761], [-2.521, -3.028, 15.72], [-5.038, -1.514, 15.704], [-5.039, -7.628, 15.772], [-2.521, -6.092, 15.759], [-5.039, -10.676, 15.708], [-2.521, -9.161, 15.733], [-4.192, -3.034, 17.492], [-1.676, -1.515, 17.481], [-6.711, -10.678, 17.484], [-4.193, -6.092, 17.508], [-1.677, -4.56, 17.5], [-4.193, -9.156, 17.494], [-6.713, -7.625, 17.503], [-0.85, -3.034, 17.492], [-3.367, -1.515, 17.481], [-3.367, -10.678, 17.484], [-5.884, -6.091, 17.509], [-3.365, -4.56, 17.5], [-5.885, -9.155, 17.494], [-3.365, -7.625, 17.503], [-5.038, -4.56, 19.256], [-2.521, -3.035, 19.255], [-5.038, -1.515, 19.252], [-5.038, -7.623, 19.252], [-2.521, -6.09, 19.253], [-5.038, -10.677, 19.249], [-2.521, -9.153, 19.249], [-4.193, -3.037, 21.025], [-1.675, -1.518, 21.028], [-6.71, -10.68, 21.016], [-4.195, -6.09, 21.006], [-1.675, -4.559, 21.014], [-4.194, -9.154, 21.008], [-6.711, -7.623, 20.999], [-0.849, -3.036, 21.025], [-3.366, -1.517, 21.028], [-3.367, -10.68, 21.017], [-5.882, -6.09, 21.006], [-3.366, -4.559, 21.015], [-5.882, -9.154, 21.008], [-3.366, -7.623, 21.0], [-5.038, -4.551, 22.773], [-2.52, -3.037, 22.798], [-5.038, -1.517, 22.801], [-5.038, -7.62, 22.748], [-2.52, -6.084, 22.735], [-5.038, -10.684, 22.786], [-2.52, -9.16, 22.746]]}, "structure_relaxed_in_r2scan": {"lattice_angstrom": [[-5.035, 0.0, 0.0], [-2.518, -10.682, 0.0], [-0.0, -2.133, 38.363]], "species": ["B", "B", "B", "B", "B", "B", "B", "B", "B", "B", "B", "B", "B", "B", "Nb", "Nb", "Nb", "Nb", "Nb", "Nb", "Nb", "O", "O", "O", "O", "O", "O", "O", "O", "O", "O", "O", "O", "C", "C", "C", "C", "C", "C", "C", "C", "C", "C", "C", "C", "C", "C", "C", "C", "C", "C", "C", "C", "C", "C", "C", "C", "C", "C", "C", "C", "C", "C", "C", "C", "C", "C", "C", "C", "C", "C", "C", "C", "C", "C", "C", "C", "C", "C", "C", "C", "C", "C", "C", "C", "C", "C", "C", "C", "C", "C", "C", "C", "C", "C", "C", "C", "C", "C", "C", "C", "C", "C", "C", "C", "C", "C", "C", "C", "C", "C", "C", "C", "C", "C", "C", "C", "C", "C", "C", "C", "C", "C", "C", "C", "C", "C", "C", "C", "C", "C", "C", "C", "C", "C", "C", "C", "C", "C", "C", "C", "C", "C", "C", "C", "C", "C", "C", "C", "C", "C", "C", "C", "C", "C", "C", "C", "C", "C", "C", "C", "C", "C", "C", "C", "C", "C", "C", "C", "C", "C", "C", "C", "C", "C", "C", "C", "C", "C", "C", "C", "C", "C", "C", "C", "C", "C", "C", "C", "C", "C", "C", "C", "C", "C", "C", "C", "C", "C", "C", "C", "C", "C", "C", "C", "C", "C", "C", "C", "C", "C", "C", "C", "C", "C", "C", "C", "C", "C", "C", "C", "C", "C", "C", "C", "O", "O", "O", "O", "O", "O", "O", "O", "O", "O", "O", "O", "Nb", "Nb", "Nb", "Nb", "Nb", "Nb", "Nb", "B", "B", "B", "B", "B", "B", "B", "B", "B", "B", "B", "B", "B", "B", "Nb", "Nb", "Nb", "Nb", "Nb", "Nb", "Nb", "B", "B", "B", "B", "B", "B", "B", "B", "B", "B", "B", "B", "B", "B", "Nb", "Nb", "Nb", "Nb", "Nb", "Nb", "Nb", "B", "B", "B", "B", "B", "B", "B", "B", "B", "B", "B", "B", "B", "B", "Nb", "Nb", "Nb", "Nb", "Nb", "Nb", "Nb"], "cartesian_positions_angstrom": [[-1.68, -5.481, -14.061], [-3.356, -5.481, -14.06], [-5.89, -3.951, -14.008], [-4.18, -3.952, -14.008], [-5.888, -6.996, -13.975], [-4.183, -6.998, -13.975], [-3.357, -2.45, -13.956], [-1.679, -2.45, -13.955], [-3.36, -8.514, -13.922], [-6.711, -8.513, -13.923], [-0.846, -0.902, -13.915], [-4.19, -0.902, -13.916], [-5.878, -10.064, -13.88], [-4.193, -10.065, -13.879], [-5.036, -5.395, -12.378], [-2.515, -4.113, -12.244], [-5.034, -2.452, -12.235], [-2.519, -6.92, -12.219], [-5.037, -8.389, -12.189], [-2.516, -10.055, -12.172], [-2.519, -0.991, -12.162], [-3.651, -5.544, -10.98], [-1.384, -5.545, -10.978], [-3.76, -9.084, -10.841], [-6.311, -9.085, -10.839], [-1.279, -1.96, -10.809], [-3.756, -1.959, -10.807], [-5.035, -3.846, -10.734], [-5.034, -7.236, -10.495], [-5.036, -0.131, -10.417], [-2.517, -0.101, -10.418], [-2.517, -3.62, -10.373], [-2.517, -7.229, -10.331], [-5.035, -4.45, -9.501], [-1.275, -5.301, -9.487], [-3.759, -5.3, -9.487], [-6.291, -8.849, -9.43], [-3.778, -8.849, -9.43], [-3.772, -1.706, -9.42], [-1.262, -1.707, -9.421], [-5.034, -7.985, -9.373], [-2.517, -4.451, -9.355], [-5.035, -0.863, -9.331], [-2.517, -0.857, -9.326], [-2.517, -8.025, -9.306], [-5.035, -3.553, -8.228], [-3.773, -2.69, -8.224], [-3.777, -6.244, -8.224], [-1.261, -2.69, -8.224], [-6.294, -6.246, -8.225], [-3.781, -9.803, -8.194], [-6.291, -9.801, -8.193], [-5.034, -7.106, -8.16], [-2.517, -3.566, -8.14], [-5.036, -10.666, -8.124], [-2.517, -10.666, -8.126], [-2.518, -7.118, -8.125], [-5.036, -4.45, -6.955], [-3.778, -5.333, -6.947], [-1.257, -5.335, -6.948], [-1.257, -1.783, -6.933], [-3.779, -1.782, -6.933], [-6.293, -8.892, -6.924], [-3.777, -8.892, -6.926], [-2.517, -4.45, -6.908], [-2.518, -0.894, -6.907], [-5.035, -8.004, -6.913], [-5.036, -0.889, -6.902], [-2.518, -8.003, -6.894], [-5.034, -3.563, -5.68], [-3.777, -6.231, -5.674], [-1.257, -2.676, -5.674], [-6.292, -9.794, -5.663], [-3.776, -2.675, -5.673], [-6.293, -6.231, -5.674], [-5.035, -7.119, -5.662], [-2.517, -3.565, -5.656], [-3.78, -9.793, -5.665], [-5.036, -0.001, -5.652], [-2.518, -0.008, -5.653], [-2.517, -7.12, -5.652], [-5.035, -4.451, -4.413], [-3.778, -5.34, -4.412], [-2.518, -4.453, -4.403], [-1.257, -5.34, -4.412], [-3.778, -1.782, -4.408], [-1.258, -1.783, -4.408], [-5.035, -8.01, -4.404], [-6.294, -8.9, -4.405], [-3.777, -8.901, -4.406], [-5.036, -0.891, -4.401], [-2.518, -8.009, -4.399], [-2.518, -0.893, -4.401], [0.0, 0.0, -3.147], [-1.259, -2.67, -3.147], [-2.518, -7.121, -3.147], [-3.777, -9.792, -3.147], [-2.518, 0.0, -3.147], [-3.777, -2.67, -3.147], [-5.036, -7.121, -3.147], [-6.294, -9.792, -3.147], [-5.036, -3.561, -3.147], [-6.294, -6.231, -3.147], [-2.518, -3.561, -3.147], [-3.777, -6.231, -3.147], [-6.294, -8.902, -1.888], [-5.036, -0.89, -1.888], [-1.259, -5.341, -1.888], [-2.518, -8.011, -1.888], [-3.777, -8.902, -1.888], [-2.518, -0.89, -1.888], [-3.777, -5.341, -1.888], [-5.036, -8.011, -1.888], [-3.777, -1.78, -1.888], [-5.036, -4.451, -1.888], [-1.259, -1.78, -1.888], [-2.518, -4.451, -1.888], [-5.036, -7.121, -0.629], [-6.294, -9.792, -0.629], [-5.036, -3.561, -0.629], [-6.294, -6.231, -0.629], [-2.518, -7.121, -0.629], [-3.777, -9.792, -0.629], [-2.518, -3.561, -0.629], [-3.777, -6.231, -0.629], [-2.518, 0.0, -0.629], [-3.777, -2.67, -0.629], [0.0, 0.0, -0.629], [-1.259, -2.67, -0.629], [-3.777, -5.341, 0.629], [-5.036, -8.011, 0.629], [-3.777, -1.78, 0.629], [-5.036, -4.451, 0.629], [-6.294, -5.341, 0.629], [-2.518, -8.011, 0.629], [-1.259, -1.78, 0.629], [-2.518, -4.451, 0.629], [-3.777, -8.902, 0.629], [-2.518, -0.89, 0.629], [-6.294, -8.902, 0.629], [-5.036, -0.89, 0.629], [-2.518, -3.561, 1.888], [-3.777, -6.231, 1.888], [-2.518, 0.0, 1.888], [-3.777, -2.67, 1.888], [-5.036, -3.561, 1.888], [-6.294, -6.231, 1.888], [0.0, 0.0, 1.888], [-1.259, -2.67, 1.888], [-2.518, -7.121, 1.888], [-3.777, -9.792, 1.888], [-5.036, -7.121, 1.888], [-6.294, -9.792, 1.888], [-1.259, -1.78, 3.147], [-2.518, -4.451, 3.147], [-3.777, -8.902, 3.147], [-2.518, -0.89, 3.147], [-3.777, -1.78, 3.147], [-5.036, -4.451, 3.147], [-6.294, -8.902, 3.147], [-5.036, -0.89, 3.147], [-1.259, -5.341, 3.147], [-2.518, -8.011, 3.147], [-3.777, -5.341, 3.147], [-5.036, -8.011, 3.147], [-5.035, -3.564, 4.4], [-5.035, -10.681, 4.402], [-2.519, -10.683, 4.403], [-5.034, -7.124, 4.405], [-3.777, -2.672, 4.406], [-2.518, -3.562, 4.403], [-1.259, -2.673, 4.405], [-3.776, -6.233, 4.41], [-6.293, -6.233, 4.411], [-3.776, -9.79, 4.408], [-6.296, -9.792, 4.406], [-2.516, -7.12, 4.412], [-2.517, -0.885, 5.655], [-5.034, -4.456, 5.651], [-5.037, -0.888, 5.656], [-5.036, -8.009, 5.66], [-2.518, -4.452, 5.66], [-3.776, -1.778, 5.664], [-1.261, -1.781, 5.664], [-3.773, -5.344, 5.674], [-1.261, -5.342, 5.673], [-2.516, -8.007, 5.679], [-3.774, -8.896, 5.672], [-6.296, -8.898, 5.672], [-5.036, -3.569, 6.89], [-2.519, 0.003, 6.907], [-0.0, 0.003, 6.904], [-5.034, -7.124, 6.912], [-2.518, -3.567, 6.913], [-1.259, -2.679, 6.927], [-3.776, -2.679, 6.926], [-3.776, -9.788, 6.932], [-3.775, -6.238, 6.95], [-6.296, -9.787, 6.935], [-2.516, -7.119, 6.954], [-6.293, -6.237, 6.948], [-5.036, -4.451, 8.123], [-2.518, -0.905, 8.126], [-5.035, -0.905, 8.126], [-5.035, -8.008, 8.144], [-2.517, -4.463, 8.161], [-1.262, -1.768, 8.194], [-3.773, -1.769, 8.194], [-3.776, -5.324, 8.224], [-6.294, -5.325, 8.224], [-2.518, -8.014, 8.228], [-3.777, -8.882, 8.224], [-6.294, -8.88, 8.226], [-5.035, -3.546, 9.305], [-2.518, -0.033, 9.329], [-5.036, -0.026, 9.331], [-5.036, -7.12, 9.356], [-2.517, -3.585, 9.374], [-3.782, -9.864, 9.421], [-6.29, -9.864, 9.421], [-1.26, -2.722, 9.43], [-3.774, -2.722, 9.431], [-3.794, -6.27, 9.486], [-6.278, -6.27, 9.486], [-2.518, -7.119, 9.503], [-5.035, -4.342, 10.33], [-5.036, -7.952, 10.373], [-2.518, -0.792, 10.42], [-5.034, -0.757, 10.416], [-2.517, -4.335, 10.496], [-2.517, -7.726, 10.735], [-3.798, -9.611, 10.808], [-6.273, -9.612, 10.809], [-1.243, -2.486, 10.839], [-3.792, -2.487, 10.841], [-3.902, -6.028, 10.98], [-6.169, -6.026, 10.978], [-5.034, -10.58, 12.162], [-5.036, -1.516, 12.171], [-2.516, -3.182, 12.189], [-5.034, -4.651, 12.218], [-2.519, -9.12, 12.235], [-5.038, -7.458, 12.244], [-2.516, -6.177, 12.378], [-1.675, -1.507, 13.88], [-3.36, -1.506, 13.88], [-6.707, -10.67, 13.915], [-3.363, -10.669, 13.917], [-4.193, -3.057, 13.923], [-0.842, -3.058, 13.924], [-4.196, -9.121, 13.957], [-5.873, -9.121, 13.956], [-1.665, -4.575, 13.976], [-3.37, -4.573, 13.976], [-3.372, -7.619, 14.009], [-6.698, -7.62, 14.009], [-5.873, -6.091, 14.062], [-4.197, -6.09, 14.061], [-5.034, -4.558, 15.745], [-2.514, -3.02, 15.672], [-5.035, -1.518, 15.648], [-5.036, -7.62, 15.768], [-2.516, -6.086, 15.746], [-5.036, -10.662, 15.668], [-2.518, -9.149, 15.695], [-4.19, -3.028, 17.432], [-1.672, -1.511, 17.417], [-6.711, -10.677, 17.418], [-4.191, -6.086, 17.461], [-1.675, -4.553, 17.442], [-4.19, -9.155, 17.438], [-6.712, -7.622, 17.443], [-0.845, -3.024, 17.432], [-3.363, -1.509, 17.416], [-3.361, -10.673, 17.421], [-5.879, -6.084, 17.463], [-3.359, -4.549, 17.442], [-5.881, -9.152, 17.437], [-3.359, -7.619, 17.447], [-5.034, -4.548, 19.181], [-2.512, -3.028, 19.195], [-5.036, -1.511, 19.182], [-5.037, -7.618, 19.177], [-2.516, -6.087, 19.188], [-5.041, -10.676, 19.17], [-2.519, -9.156, 19.184], [-4.192, -3.031, 20.943], [-1.673, -1.514, 20.949], [-6.708, -10.68, 20.932], [-4.194, -6.085, 20.917], [-1.672, -4.552, 20.927], [-4.195, -9.155, 20.923], [-6.71, -7.62, 20.902], [-0.843, -3.027, 20.946], [-3.363, -1.511, 20.948], [-3.364, -10.676, 20.933], [-5.877, -6.082, 20.921], [-3.363, -4.549, 20.927], [-5.878, -9.151, 20.923], [-3.362, -7.618, 20.903], [-5.035, -4.555, 22.669], [-2.517, -3.042, 22.696], [-5.036, -1.504, 22.716], [-5.037, -7.619, 22.618], [-2.518, -6.085, 22.597], [-5.039, -10.684, 22.692], [-2.52, -9.146, 22.619]]}}], "notes_on_the_results": {"notes": ["the search could add or remove atoms at the chemical potentials given, as if from a reservoir, and the interface energy includes what that gained; had the two crystals been their only source, with pure elements left over, the same cells would give −0.42 J/m², or less if those elements reacted in turn"]}, "run_times": ["structure search with the learned potential PET-MAD, 5 runs (171 to 307 atoms): 1,087 to 2,082 s each on 16 vCPUs (AMD EPYC, Intel Xeon).", "r²SCAN relaxation in our DFT code (307 atoms): 1,388 s on 16 vCPUs (AMD EPYC).", "r²SCAN single point in our DFT code (307 atoms): 1,858 s on 16 vCPUs (AMD EPYC)."]}